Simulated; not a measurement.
{"formula": "BaZnAm2S5", "space_group": "I4/mcm", "property": "relaxed structure and formation energy", "method": {"name": "r²SCAN", "program": "dft", "known_error": "On compounds of Pa to Cm in our tests, with or without rVV10, it missed over 50 measured formation enthalpies by 0.07 to 0.08 eV per atom and 147 volumes by 2.2% on average."}, "notes": ["DFT took every step of the relaxation. No distortion of lower symmetry was looked for, except any that an order of spins or orbitals brings, so the crystal may be unstable against one.", "The values with spin–orbit coupling rest on a further run, with no atom moved and the spins started along c. All the others leave it out. With Pa to Cm we haven't tested the coupling's effect on the formation energy against measurement, and it can differ much between functionals and between programs.", "The hull is built from a list of measured and predicted phases of these elements, in the same method. Most of those were relaxed by a learned potential and then loosely by DFT, which in a few left the potential's cell as it was.", "In our tests the cohesive energies of Th to Cm missed by up to 1 eV per atom.", "The density takes Am's mass number as 243.", "The states at the Fermi level are averaged over about 0.1 eV.", "A label such as S1 counts that element's sites, in the structure's order.", "Our list of phases has no other structure of this formula, so none was compared.", "Nearly all the compounds of Am from which the hull is built are copies of like elements' compounds, so a missing competing phase is likelier than usual.", "A partly filled 5f shell has several states in r²SCAN, and a calculation can end in one that is up to 0.1 eV per atom above the lowest, with another gap and another ranking of the magnetic orders. In our tests against measurement, r²SCAN bound trivalent americium too weakly, by about 0.8 eV for each Am atom, and tetravalent by 0.4. So it can make americium divalent where it really isn't.", "The moments on americium are the spins alone, without the orbital moment. In trivalent americium, the usual kind, the orbital moment cancels the spin, so americium may really have no moment.", "Americium has no stable isotope, so this crystal is radioactive.", "r²SCAN puts the filled 5f levels of americium too high and the empty ones too low, which can close a gap, and then makes its magnetic order unreliable.", "r²SCAN can give a metal moments that are too large, or that the real one lacks, and can choose the wrong order."], "caution": "Some of these results are doubtful; see the notes after them.", "structure": {"cell": {"a": 7.779, "c": 13.682}, "sites": [["Ba", "4a", 0, 0, 0.25], ["Zn", "4b", 0, 0.5, 0.25], ["Am", "8h", 0.1641, 0.6641, 0], ["S", "4c", 0, 0, 0], ["S", "16l", 0.1509, 0.6509, 0.3654]], "relaxed_in": "r²SCAN", "before_relaxation": {"source": "a guess, made by putting other elements into another crystal's structure, with its cell estimated from like compounds, by learned potentials and a fit to DFT's volumes", "space_group": "I4/mcm", "cell": {"a": 7.84, "c": 13.529}, "sites": [["Ba", "4a", 0, 0, 0.25], ["Zn", "4b", 0, 0.5, 0.25], ["Am", "8h", 0.1615, 0.6615, 0], ["S", "4c", 0, 0, 0], ["S", "16l", 0.1481, 0.6481, 0.3683]]}}, "values": {"formation_energy_eV_per_atom": -1.846, "energy_above_hull_meV_per_atom": 44, "cohesive_energy_eV_per_atom": 4.39, "band_gap_eV": 0.0, "states_at_fermi_level_per_eV_per_atom": 0.62, "unenhanced_sommerfeld_coefficient_mJ_per_K2_per_mol_of_atoms": 1.47, "density_g_per_cm3": 6.81, "volume_Å3_per_atom": 23.0, "magnetic_order": "ferromagnetic", "kind_of_order_is_decided_in_this_method": true, "net_moment_μB_per_formula_unit": 12.0, "formation_energy_with_spin_orbit_eV_per_atom": -1.877, "band_gap_with_spin_orbit_eV": 0.0, "states_at_fermi_level_with_spin_orbit_per_eV_per_atom": 0.92, "dimensions_of_bonding": 3, "is_polar": false, "nearest_neighbours_Å": {"Zn–S": 2.29, "Am–S": 2.74, "Ba–S": 3.35}, "neighbours": {"Ba": "10 S (8 at 3.35 and 2 at 3.42 Å)", "Zn": "4 S at 2.29 Å [ZnS₄ tetrahedron, angles 93 to 118°]", "Am": "8 S (2 at 2.74, 2 at 2.91 and 4 at 3.07 Å)", "S1": "4 Am at 2.91 Å and 2 Ba at 3.42 Å", "S2": "1 Zn at 2.29 Å, 3 Am (1 at 2.74 and 2 at 3.07 Å) and 2 Ba at 3.35 Å"}, "shortest_distances_of_other_pairs_Å": {"Am–Am": 3.61, "Zn–Am": 3.87, "Ba–Zn": 3.89}, "lowest_mixture_of_other_formulas": [{"formula": "BaAm2S4", "space_group": "Pnma", "share_of_atoms": 0.778, "formation_energy_eV_per_atom": -2.15, "structure_is_by_analogy": true}, {"formula": "ZnS", "space_group": "F-43m", "share_of_atoms": 0.222, "formation_energy_eV_per_atom": -0.982, "structure_is_from": "the Materials Project"}], "energy_above_that_mixture_meV_per_atom": 44}, "notes_on_the_results": {"notes": ["Through its 10 S, Ba shares faces with 8 Am, edges with 4 Ba and 4 Zn, and corners with 2 Ba and 8 Am. Through its 4 S, Zn shares edges with 4 Ba and 4 Am, and corners with 4 Am. Through its 8 S, Am shares faces with 4 Ba and 5 Am, edges with 2 Zn, and corners with 4 Ba, 2 Zn and 2 Am.", "The formation energy is relative to bcc Ba, hcp Zn, distorted double hcp Am (antiferromagnetic in r²SCAN, unlike the real metal) and orthorhombic S₈.", "The relaxed crystal is itself among the listed phases, one built by analogy with a form of BaPr₂ZnS₅.", "Spin–orbit coupling's change in the states at the Fermi level is so large that it may come from a sharp peak in the density of states, and is then unreliable."]}, "run_times": {"relaxation_and_ground_state": ["r²SCAN single point, 2 runs (18 atoms, spin-polarised): 42 s (3×3×3 k-mesh) and 1.8 min (75 k-points, light settings) on 4 vCPUs (Intel Xeon).", "r²SCAN single point, 13 runs (spin-polarised): from 28 s (18 atoms, 128 k-points, light settings) to 6.0 min (72 atoms, 64 k-points) on 16 vCPUs, summing to 23 min.", "r²SCAN relaxation, 2 runs (spin-polarised): 2.1 min (18 atoms, 5×5×5 k-mesh, 6 steps) and 3.9 min (36 atoms, 128 k-points, 4 steps) on 16 vCPUs.", "r²SCAN single point with band energies, 2 runs (18 atoms, 256 k-points, spin-polarised): 54 s (bands at 3 k-points) and 1.8 min (bands at 70 k-points) on 16 vCPUs (Intel Xeon).", "r²SCAN single point with density of states (18 atoms, 75 k-points, 600-point k-mesh for the density of states, spin-polarised): 41 s on 16 vCPUs (Intel Xeon).", "r²SCAN+SOC single point with density of states (18 atoms, 75 k-points, 600-point k-mesh for the density of states): 9.7 min on 16 vCPUs (Intel Xeon).", "Together these used 11 vCPU-hours."]}}